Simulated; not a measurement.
{"property": "XPS core-level shifts at a defect", "host": "monoclinic HfO₂", "formula": "HfO2", "space_group": "P2_1/c", "defect": "Sc on a site of Hf next to Sc on a site of Hf", "symbol": "Sc_Hf–Sc_Hf(0)", "charge": 0, "series": ["Core-level shifts of Sc in monoclinic HfO₂", "Core-level shifts of the host's atoms around a guest on a site of Hf next to Sc on a site of Hf in monoclinic HfO₂"], "method": "Every value is calculated by DFT, and not measured, in the plane-wave PAW program VASP 6.6.1. The cell has 144 sites, on a lattice from r²SCAN in our DFT code, with one mean-value k-point, a cutoff of 410 eV and the PAW files Hf_sv_GW, O and Sc_sv. The start is the lowest state of this charge in an earlier search of many sites, shapes and spins, in r²SCAN and HSE06. Its relaxation is in the meta-GGA r²SCAN, as a closed shell. That state's bonds, charges and core levels are used to choose at most three atoms, within 5.5 Å of the defect. On that structure, r²SCAN, the screened hybrid HSE06 and the GGA PBEsol give each one's binding energy as the difference of two total energies (ΔSCF), without and with a whole core hole. Its electron leaves the cell, the valence electrons relax, and the atoms and the other core electrons are held. The hole has no spin, and there is no spin–orbit coupling. Such an energy holds a constant of the PAW file, so only its shift is given, from a reference in the same supercell. Our own code aligns each cell with the perfect one by its far atoms' core levels, and takes out the potential of a charged defect's images, as Kumagai and Oba's point charges (Phys. Rev. B 89, 195205) in the crystal's calculated static permittivity. Bader charges are from critic2, with the smooth valence density summed in the whole density's basins, so they can differ from all-electron ones. The warm-ups start from neutral atoms' density, which in a charged cell draws a harmless warning from VASP's mixer (BRMIX).", "definitions": "A positive shift is to a higher binding energy. It's that between two peaks of one sample, with one Fermi level, in the limit of few defects. A defect that moves the Fermi level also moves all the peaks together, which isn't counted. A charged defect's own potential is counted, with no screening by free carriers or by a nearby defect of the other sign. The initial-state part is from the Kohn–Sham core level in the ground state, and the screening part is the rest, which is negative where the electrons screen the hole better than at the reference. The final state is the one that an SCF with a closed shell reached, and there are no satellites, widths or intensities. Few atoms lie beside a dilute defect, so a shift doesn't show that its peak could be seen. A small v is a vacancy.", "lab_check": "This method missed its lab check, whose mark was a mean miss of 25%. On 36 shifts of a host's atom with one or two known bonds changed, r²SCAN's mean miss was 0.63 eV, or 56% of the measured shifts' mean size (59% in HSE06 and 52% in PBEsol). Of the 34 that were measured at 0.3 eV or more, it gave 33 the right sign and 1 almost no shift, but it gave the smaller shift of Si–H in silicon the wrong sign. All are lines of O, C, Si, Ge or As, so no metal's line was checked, and none was measured at a lone defect in a bulk crystal. They are of the same bond at a surface, at an interface or in a film, where its strain, screening and charge differ. Our shift was too large in 13 of the 14 where our defect was charged (mostly O–H), and too small in 15 of the 22 where it was neutral. On 6 shifts between two forms of a guest, mostly in heavily doped or implanted samples, r²SCAN's mean miss was 2.55 eV (89%), with every sign right. Most of that miss is from two shifts in SiO₂ between forms of opposite charge, which it made about 2.5 times too large.", "known_error": "In our tests in r²SCAN, a cell about twice as large moved 35 shifts at 16 charged defects by a mean 0.02 eV (1.5% of their mean size) and at most 0.08, and 12 shifts at 6 neutral ones by a mean 0.04 eV (6%) and at most 0.15, at a deep defect in silicon. A cutoff of 600 eV with harder PAW files for the light elements moved 20 shifts by a mean 0.01 eV (0.7%). Like atoms' core levels in the perfect cells differ by up to 0.04 eV, and mostly by under 0.01, so a shift of under 0.1 eV means little. Searching 61 defects again, with three times the random moves, found a lower state at 7 of their 183 stable charges (4%).", "lines": [{"line": "Sc 2p", "atom": "Sc1", "which": "the defect's own Sc", "neighbours_in_r²SCAN": "6 O at 2.06 to 2.25 Å", "Bader_charge_in_r²SCAN_e": 2.1, "against": "the line of Sc_Hf(-1) in the same crystal", "shift_eV": {"r²SCAN": 0.29, "HSE06": 0.31, "PBEsol": 0.28}, "agreement_between_methods": "The three methods agree on the sign. They span 0.03 eV, or 10% of their mean size.", "parts_in_r²SCAN_eV": {"initial_state": 0.3, "screening": -0.01}, "alignment_and_images_included_in_r²SCAN_eV": 0.13, "reference_sites_in_r²SCAN": [{"neighbours": "7 O at 2.06 to 2.32 Å", "Bader_charge_e": 2.11}]}, {"line": "O 1s", "atom": "O8", "which": "the O whose bonds the defect changes most, or one of several such, which is on or near a site of its own, 2.1 Å from the nearest part of the defect", "neighbours_in_r²SCAN": "1 O at 1.49 Å, 1 Sc at 2.10 Å and 1 Hf at 2.23 Å", "Bader_charge_in_r²SCAN_e": -0.71, "against": "the line of O on the same kind of site in the perfect crystal", "note": "With the hole the lowest empty level lies only 0.13 eV in PBEsol above the highest filled one, at this k-point. So some charge may have fallen towards that hole, or another final state may lie close by, and this shift is less sure.", "shift_eV": {"r²SCAN": 2.45, "HSE06": 2.64, "PBEsol": 2.27}, "shift_from_the_mean_line_of_all_its_sites_eV": {"r²SCAN": 2.21, "HSE06": 2.38, "PBEsol": 2.04}, "agreement_between_methods": "The three methods agree on the sign. They span 0.37 eV, or 15% of their mean size.", "parts_in_r²SCAN_eV": {"initial_state": 2.44, "screening": 0.01}, "alignment_and_images_included_in_r²SCAN_eV": -0.12, "reference_sites_in_r²SCAN": [{"share": 0.5, "neighbours": "4 Hf at 2.14 to 2.25 Å", "Bader_charge_e": -1.35, "shift_from_the_mean_eV": 0.24}, {"is_this_atom's": true, "share": 0.5, "neighbours": "3 Hf at 2.04 to 2.14 Å", "Bader_charge_e": -1.29, "shift_from_the_mean_eV": -0.24}]}, {"line": "O 1s", "atom": "O14", "which": "of the O at and around the defect, the one with the largest initial-state shift, which is on or near a site of its own, 2.3 Å from the nearest part of the defect", "neighbours_in_r²SCAN": "1 O at 1.49 Å, 2 Hf at 2.20 Å and 1 Sc at 2.26 Å", "Bader_charge_in_r²SCAN_e": -0.74, "against": "the line of O on the same kind of site in the perfect crystal", "note": "With the hole the lowest empty level lies only 0.19 eV in r²SCAN and 0.11 eV in PBEsol above the highest filled one, at this k-point. So some charge may have fallen towards that hole, or another final state may lie close by, and this shift is less sure.", "shift_eV": {"r²SCAN": 2.81, "HSE06": 2.95, "PBEsol": 2.68}, "shift_from_the_mean_line_of_all_its_sites_eV": {"r²SCAN": 2.56, "HSE06": 2.69, "PBEsol": 2.44}, "agreement_between_methods": "The three methods agree on the sign. They span 0.27 eV, or 10% of their mean size.", "parts_in_r²SCAN_eV": {"initial_state": 2.77, "screening": 0.04}, "alignment_and_images_included_in_r²SCAN_eV": -0.12, "reference_sites_in_r²SCAN": [{"share": 0.5, "neighbours": "4 Hf at 2.14 to 2.25 Å", "Bader_charge_e": -1.35, "shift_from_the_mean_eV": 0.24}, {"is_this_atom's": true, "share": 0.5, "neighbours": "3 Hf at 2.04 to 2.14 Å", "Bader_charge_e": -1.29, "shift_from_the_mean_eV": -0.24}]}], "structure_in_r²SCAN": {"shape": "One Sc lies on a 7-fold site of Hf, with 6 O at 2.06 to 2.25 Å. One Sc lies on a 7-fold site of Hf, with 7 O at 2.06 to 2.26 Å. Those two atoms are 3.63 Å apart. Of the host's other atoms, these have drawn together: O–O from 2.79 to 1.49 Å.", "largest_force_eV_per_Å": 0.03, "triplet_above_the_closed_shell_at_this_structure_and_k_point_eV": 3.36, "nearest_and_most_shifted_atoms": {"columns": "atom, x, y and z (Å from the defect's middle), Bader charge (e), and initial-state shift (eV; Hf 4f, O 1s and Sc 2p) from its own site in the perfect crystal, or for one of the defect's own atoms from its reference", "rows": ["Sc1 0.234 1.190 -1.352 +2.10 +0.30", "Sc2 -0.234 -1.190 1.352 +2.09 +0.33", "O3 -0.820 -2.569 -0.066 -1.34 -0.13", "O4 -0.385 2.631 -2.694 -1.34 -0.09", "O5 1.993 2.129 -0.807 -1.30 -0.05", "O6 1.450 -0.392 -1.894 -1.31 -0.23", "O7 1.606 -2.132 1.676 -1.30 -0.16", "O8 0.965 0.521 1.584 -0.71 +2.44", "O9 -1.238 -2.598 2.598 -1.35 +0.00", "O10 -1.162 0.016 -0.232 -1.37 -0.19", "O11 -0.873 0.074 -2.911 -1.35 -0.19", "O12 -1.688 0.086 2.432 -1.36 -0.14", "O13 -0.778 2.706 -0.032 -1.35 -0.16", "O14 0.877 -0.042 2.957 -0.74 +2.77", "Hf15 -2.370 -3.634 0.941 +2.65 -0.04", "Hf16 -1.919 3.720 -1.666 +2.65 -0.04", "Hf17 2.830 1.599 1.023 +2.64 +0.20", "Hf18 -0.626 1.194 3.986 +2.65 +0.24", "O19 3.938 -2.581 2.582 -1.34 +0.20", "O20 0.259 0.324 5.699 -1.30 +0.21"]}, "references": {"Sc_Hf(-1)": "One Sc lies on a 7-fold site of Hf, with 7 O at 2.06 to 2.32 Å."}, "primitive_cell_Å": ["5.1136 0.0000 -0.0068", "0.0000 5.1816 0.0000", "-0.8647 0.0000 5.2237"], "supercell_matrix": [[-1, 2, -1], [1, 2, 1], [2, -1, -1]], "nearest_image_Å": 12.4}, "run_times": ["r²SCAN relaxation in VASP, with core levels and a triplet's single point, 2 runs (144 atoms): 692 to 852 s each on 16 vCPUs (Intel Xeon).", "r²SCAN relaxation of the perfect cell in VASP, with core levels and Bader charges (144 atoms): 341 s on 16 vCPUs (AMD EPYC).", "r²SCAN single point in VASP, and its Bader charges in critic2, 3 runs (144 atoms): 252 to 279 s each on 16 vCPUs (AMD EPYC, Intel Xeon).", "r²SCAN single points without a core hole and with each, in VASP, from a semilocal warm-up, 3 runs (144 atoms): 891 to 1,455 s each on 16 vCPUs (AMD EPYC, Intel Xeon).", "HSE06 single point without a core hole, in VASP, from a semilocal warm-up, 3 runs (144 atoms): 1,096 to 1,775 s each on 16 vCPUs (AMD EPYC, Intel Xeon).", "HSE06 single point with a core hole, in VASP, from a semilocal warm-up, 6 runs (144 atoms): 1,254 to 2,389 s each on 16 vCPUs (AMD EPYC, Intel Xeon).", "PBEsol single points without a core hole and with each, in VASP, from a semilocal warm-up, 3 runs (144 atoms): 549 to 1,996 s each on 16 vCPUs (AMD EPYC, Intel Xeon).", "PBEsol single point without a core hole, in VASP, from a semilocal warm-up (144 atoms): 222 s on 16 vCPUs (AMD EPYC)."]}